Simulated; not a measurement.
{"material": "amorphous SiO₂/largely crystalline HfO₂ with an oxide layer of 75% Te and 25% Sr", "family": "dipole layers between amorphous silica and largely crystalline hafnia", "design": {"dopant": "Sr", "codopant": "Te", "share": 75}, "added_cations_1e14_per_cm2": {"Sr": 1.81, "Te": 5.44}, "method": "Learned potentials made this structure. NEP89 quenched the two films, and PET-MAD relaxed them, and then, with every mass set to 25 u, melted the middle of the stack at 5000 K, held it at 3200 K for 4.5 ps, cooled it to 1400 K in 9 ps and then to 100 K, and relaxed it. r²SCAN at 500 eV (PAW, Γ point, dipole correction) then relaxed it for up to 12 steps, towards 0.12 eV/Å. Atoms tagged 0 stayed where the potentials put them, and those tagged 2 moved as one body. The undoped stacks' and crystalline oxides' values were calculated beforehand in the DFT code, with the same PAW files. A threshold shift is the vacuum step of a blank, which is the same stack with a layer of HfO₂, less this stack's.", "check_against_measurements": "This method missed its check: for six elements, differences between mean shifts were 0.32 V off, where 0.25 was allowed and predicting no change gives 0.44. That supports a large change's direction, and not its size. The other quantities are unchecked. Measured with Sr alone, in other stacks: the most negative of five caps of unknown dose (Kirsch et al., Applied Physics Letters, 2008), whose shifts were 0.25 to 0.6 V in size (Sivasubramani et al., VLSI Symposium 2007). No measured shift was compared for Te.", "limits": "There is no silicon channel, gate metal or fixed charge, and the layer was put at the interface by hand. The potentials have no explicit long-range electrostatics. PET-MAD's energies favour large dipoles more than r²SCAN's do, so it probably exaggerates differences between layers. The slab's free faces can set its gap. The melt's height is fixed by an assumed volume for each oxide, which the added thickness mostly repeats.", "note": "This is one small glass. Its step scatters from glass to glass by 0.6 to 1.2 V, depending on the layer, so only the mean of many is a prediction. A state's shares are as the DFT code divides it among the atoms, and another division would give other shares.", "zero_of_the_shifts": "The blank only adds HfO₂ to HfO₂, which should shift nothing, yet its vacuum step lies 0.26 ± 0.05 V from that of the stack with no layer, for an unknown cause. So the zero of these shifts is unsure by about that much, and those from the blank were mostly more negative than the measured ones.", "threshold_shift_of_all_cells_V": {"mean": -0.873, "standard_error": 0.079, "cells": 127, "mean_from_the_stack_with_no_layer": -0.61}, "r2SCAN": {"vacuum_step_hafnia_less_silica_eV": -0.127, "slab_gap_eV": 2.707, "highest_filled_state_shares": {"Si": 0.0, "O": 0.77, "Hf": 0.04, "Te": 0.19, "Sr": 0.0}, "lowest_empty_state_shares": {"Si": 0.03, "O": 0.44, "Hf": 0.02, "Te": 0.5, "Sr": 0.01}, "threshold_shift_V": -0.834, "largest_force_left_eV_per_angstrom": 0.094, "dopants": {"Sr": {"effective_coordination_number": 6.49, "oxygen_bond_angstrom": 2.548, "share_of_its_oxygens_on_Si": 0.17, "share_of_its_oxygens_on_Hf": 0.58}, "Te": {"effective_coordination_number": 3.18, "oxygen_bond_angstrom": 1.916, "share_of_its_oxygens_on_Si": 0.4, "share_of_its_oxygens_on_Hf": 0.4}}, "Si_O_Si_bridges": 41, "oxygens_on_one_Si": 14, "O_O_bonds": 0}, "structure_from_the_learned_potentials": {"cell_angstrom": [10.5, 10.5, 30.0], "elements": "Si O Si O O Si Si O Si O O O O Si O Si O O O O Si O Si O O Si Si Si O O O O Si O O Si O O O Si O O O Si O Si O O O O O O O Si Si O O O O O O O Si Si Si O Si O O Si O O Hf Hf Hf Hf Hf O O O Hf Hf O Hf Hf O O O O O O Hf O O O O O O Hf Hf O Hf O O O O O O Hf O O O Hf O Hf O Hf Hf O O O O O Hf O Hf O O O O O Hf Hf O Hf Hf O O O O O O O O O O Te Sr Sr O Te Te O O O O Te Te O O O Te O O O O", "tags": "1111001010010000000001011110000101010010101000101011001100011111111100112221222221112211211212121111121211121212221211212212121212211221211121221111111111111111111111", "positions_angstrom": [[7.854, 5.141, 8.972], [2.218, 6.718, 15.794], [10.381, 9.472, 12.165], [6.173, 10.093, 12.436], [0.617, 8.298, 5.877], [5.634, 7.336, 8.557], [5.718, 4.515, 14.27], [6.863, 6.361, 9.007], [2.932, 7.81, 19.932], [8.092, 10.269, 7.953], [0.619, 5.64, 6.012], [4.893, 7.906, 9.902], [3.835, 1.949, 5.386], [0.667, 4.243, 6.842], [4.625, 6.351, 7.731], [8.202, 0.136, 6.358], [4.425, 3.103, 7.628], [7.179, 9.641, 5.546], [0.771, 4.534, 8.441], [8.822, 2.155, 8.587], [4.677, 1.736, 8.466], [7.296, 6.511, 12.213], [8.435, 2.931, 7.22], [2.394, 8.758, 9.524], [6.405, 4.163, 12.802], [1.364, 6.855, 11.89], [3.103, 0.954, 10.929], [1.352, 7.004, 6.472], [7.817, 1.752, 6.235], [5.42, 7.312, 5.385], [9.778, 3.491, 6.52], [9.266, 5.92, 8.762], [3.579, 0.453, 6.029], [7.556, 1.448, 13.141], [2.006, 3.444, 6.41], [3.547, 8.477, 10.607], [9.753, 10.49, 5.878], [1.272, 7.04, 8.106], [2.906, 7.367, 11.649], [5.799, 8.831, 5.951], [3.743, 9.956, 11.27], [2.869, 7.014, 5.924], [0.548, 0.227, 12.964], [7.788, 0.97, 9.001], [6.238, 1.427, 8.79], [0.658, 9.84, 6.374], [7.747, 4.471, 10.47], [2.009, 0.063, 5.82], [0.544, 8.068, 12.607], [0.725, 9.852, 7.983], [7.953, 0.575, 10.558], [1.611, 7.579, 20.848], [3.978, 0.544, 7.607], [3.627, 3.347, 6.232], [0.046, 4.52, 13.449], [0.015, 9.514, 10.546], [5.976, 8.555, 7.544], [4.214, 4.76, 5.633], [7.401, 4.099, 7.743], [1.208, 5.548, 12.832], [3.108, 0.746, 17.047], [4.082, 1.822, 9.973], [7.664, 4.896, 12.032], [0.371, 6.003, 8.99], [7.679, 0.167, 12.095], [4.363, 5.421, 14.234], [1.206, 9.85, 9.491], [0.537, 2.995, 13.018], [4.566, 9.791, 5.468], [4.319, 6.324, 6.128], [8.791, 9.567, 12.505], [0.67, 6.381, 10.511], [6.915, 4.388, 23.083], [9.502, 2.634, 24.182], [4.252, 9.637, 24.175], [2.649, 4.469, 18.928], [9.504, 9.634, 24.179], [8.355, 0.888, 24.607], [5.506, 6.135, 22.599], [2.784, 6.136, 22.794], [1.668, 4.387, 23.086], [5.279, 6.086, 20.514], [10.362, 9.127, 15.807], [0.18, 2.744, 20.542], [9.501, 6.133, 24.181], [5.546, 4.39, 24.558], [6.657, 7.806, 20.956], [8.724, 9.746, 19.328], [0.296, 7.889, 24.548], [9.388, 4.4, 20.556], [9.028, 3.667, 17.594], [1.668, 7.888, 23.078], [0.491, 8.072, 18.545], [8.354, 4.387, 24.61], [1.022, 5.498, 18.546], [0.295, 4.383, 24.556], [6.827, 5.565, 14.917], [8.06, 8.242, 17.156], [10.151, 2.014, 17.444], [2.557, 1.008, 19.063], [3.932, 2.614, 18.666], [6.917, 7.882, 23.08], [3.083, 9.286, 19.225], [2.781, 2.639, 22.798], [4.113, 0.902, 20.478], [4.941, 0.575, 14.886], [6.619, 4.419, 20.974], [0.257, 2.629, 22.6], [5.262, 2.689, 20.452], [8.036, 6.133, 22.788], [3.464, 6.488, 19.125], [5.503, 2.645, 22.598], [6.919, 0.887, 23.08], [2.781, 9.638, 22.786], [7.785, 7.856, 19.244], [5.544, 0.889, 24.547], [7.42, 0.806, 18.867], [5.16, 9.685, 20.56], [8.355, 7.88, 24.607], [3.281, 4.249, 16.841], [8.031, 2.639, 22.793], [3.105, 7.891, 24.605], [6.623, 0.86, 20.86], [4.252, 2.639, 24.184], [9.427, 7.818, 20.633], [1.666, 0.887, 23.08], [5.45, 3.129, 15.034], [3.105, 0.886, 24.606], [4.177, 7.892, 20.989], [0.254, 9.638, 22.594], [5.546, 7.888, 24.551], [4.615, 1.951, 16.693], [7.934, 4.433, 19.149], [3.104, 4.39, 24.615], [4.254, 6.138, 24.184], [0.058, 6.112, 20.217], [5.504, 9.633, 22.591], [6.662, 2.794, 19.025], [0.107, 4.756, 15.01], [8.617, 7.557, 14.556], [0.261, 6.132, 22.601], [1.469, 1.171, 20.873], [0.295, 0.882, 24.554], [8.028, 9.634, 22.798], [0.23, 1.758, 15.506], [0.747, 0.27, 18.289], [1.416, 1.611, 13.972], [1.998, 9.036, 16.793], [10.018, 6.415, 16.642], [8.68, 0.635, 17.115], [6.924, 7.253, 13.953], [2.617, 5.027, 15.205], [6.495, 6.058, 18.937], [6.292, 9.462, 18.981], [1.473, 4.395, 20.85], [1.29, 2.758, 18.701], [5.532, 1.318, 13.305], [8.579, 9.558, 15.891], [6.051, 0.996, 17.385], [9.242, 1.842, 19.463], [1.77, 0.766, 10.02], [0.032, 9.378, 19.853], [4.115, 4.393, 20.446], [9.103, 4.684, 12.724], [2.882, 1.674, 12.337], [8.957, 6.195, 18.82]]}, "structure_after_r2SCAN": {"cell_angstrom": [10.5, 10.5, 30.0], "elements": "Si O Si O O Si Si O Si O O O O Si O Si O O O O Si O Si O O Si Si Si O O O O Si O O Si O O O Si O O O Si O Si O O O O O O O Si Si O O O O O O O Si Si Si O Si O O Si O O Hf Hf Hf Hf Hf O O O Hf Hf O Hf Hf O O O O O O Hf O O O O O O Hf Hf O Hf O O O O O O Hf O O O Hf O Hf O Hf Hf O O O O O Hf O Hf O O O O O Hf Hf O Hf Hf O O O O O O O O O O Te Sr Sr O Te Te O O O O Te Te O O O Te O O O O", "tags": "1111001010010000000001011110000101010010101000101011001100011111111100112221222221112211211212121111121211121212221211212212121212211221211121221111111111111111111111", "positions_angstrom": [[7.901, 5.182, 8.914], [2.669, 6.49, 15.648], [10.537, 9.282, 12.136], [6.307, 9.998, 12.293], [0.617, 8.298, 5.877], [5.634, 7.336, 8.557], [6.167, 4.338, 14.207], [6.863, 6.361, 9.007], [3.498, 7.599, 19.792], [8.092, 10.269, 7.953], [0.619, 5.64, 6.012], [4.984, 7.912, 9.918], [3.835, 1.949, 5.386], [0.667, 4.243, 6.842], [4.625, 6.351, 7.731], [8.202, 0.136, 6.358], [4.425, 3.103, 7.628], [7.179, 9.641, 5.546], [0.771, 4.534, 8.441], [8.822, 2.155, 8.587], [4.677, 1.736, 8.466], [7.671, 6.398, 12.237], [8.435, 2.931, 7.22], [2.566, 8.788, 9.365], [6.754, 4.024, 12.697], [1.454, 6.703, 11.822], [3.151, 0.908, 10.909], [1.352, 7.004, 6.472], [7.817, 1.752, 6.235], [5.42, 7.312, 5.385], [9.778, 3.491, 6.52], [9.272, 5.995, 8.596], [3.579, 0.453, 6.029], [7.756, 1.258, 13.14], [2.006, 3.444, 6.41], [3.604, 8.452, 10.55], [9.753, 10.49, 5.878], [1.272, 7.04, 8.106], [2.943, 7.29, 11.492], [5.799, 8.831, 5.951], [3.758, 9.905, 11.272], [2.869, 7.014, 5.924], [0.733, 0.043, 12.878], [7.788, 0.97, 9.001], [6.238, 1.427, 8.79], [0.658, 9.84, 6.374], [8.0, 4.478, 10.384], [2.009, 0.063, 5.82], [0.655, 7.874, 12.619], [0.725, 9.852, 7.983], [8.074, 0.53, 10.523], [2.179, 7.348, 20.696], [3.978, 0.544, 7.607], [3.627, 3.347, 6.232], [0.374, 4.299, 13.367], [0.19, 9.3, 10.52], [5.976, 8.555, 7.544], [4.214, 4.76, 5.633], [7.401, 4.099, 7.743], [1.485, 5.329, 12.661], [3.597, 0.552, 16.949], [4.094, 1.809, 9.96], [8.003, 4.798, 11.97], [0.354, 6.006, 8.96], [7.839, 0.021, 12.038], [4.842, 5.282, 14.217], [1.302, 9.796, 9.454], [0.794, 2.759, 12.967], [4.566, 9.791, 5.468], [4.319, 6.324, 6.128], [8.936, 9.4, 12.424], [0.615, 6.318, 10.493], [7.499, 4.182, 22.941], [10.086, 2.428, 24.04], [4.836, 9.431, 24.032], [3.187, 4.272, 18.817], [10.089, 9.428, 24.037], [8.94, 0.682, 24.465], [6.09, 5.929, 22.457], [3.368, 5.931, 22.652], [2.252, 4.182, 22.944], [5.84, 5.886, 20.379], [10.916, 9.008, 15.667], [0.721, 2.552, 20.423], [10.086, 5.927, 24.039], [6.13, 4.184, 24.416], [7.216, 7.608, 20.806], [9.26, 9.552, 19.212], [0.88, 7.684, 24.406], [9.948, 4.202, 20.425], [9.553, 3.482, 17.477], [2.253, 7.682, 22.936], [1.016, 7.895, 18.398], [8.938, 4.182, 24.468], [1.575, 5.308, 18.42], [0.879, 4.177, 24.414], [7.324, 5.321, 14.863], [8.618, 8.071, 17.012], [10.661, 1.848, 17.37], [3.095, 0.804, 18.959], [4.455, 2.423, 18.547], [7.502, 7.676, 22.938], [3.634, 9.077, 19.092], [3.366, 2.434, 22.656], [4.675, 0.697, 20.337], [5.199, 0.423, 14.768], [7.185, 4.22, 20.826], [0.841, 2.424, 22.458], [5.813, 2.489, 20.326], [8.62, 5.927, 22.646], [4.033, 6.286, 18.974], [6.087, 2.44, 22.456], [7.503, 0.681, 22.938], [3.365, 9.432, 22.644], [8.345, 7.659, 19.116], [6.129, 0.683, 24.405], [7.924, 0.604, 18.721], [5.718, 9.479, 20.435], [8.94, 7.674, 24.465], [3.741, 4.03, 16.682], [8.615, 2.433, 22.651], [3.689, 7.685, 24.463], [7.174, 0.654, 20.714], [4.836, 2.433, 24.042], [9.979, 7.619, 20.491], [2.25, 0.681, 22.938], [5.896, 2.925, 14.916], [3.689, 0.68, 24.464], [4.734, 7.683, 20.856], [0.838, 9.432, 22.452], [6.13, 7.682, 24.409], [5.094, 1.756, 16.597], [8.474, 4.241, 19.034], [3.689, 4.185, 24.473], [4.838, 5.932, 24.042], [0.608, 5.921, 20.092], [6.088, 9.427, 22.449], [7.192, 2.59, 18.881], [0.538, 4.552, 14.917], [9.155, 7.29, 14.479], [0.845, 5.927, 22.459], [2.022, 0.979, 20.736], [0.88, 0.676, 24.412], [8.612, 9.429, 22.656], [0.529, 1.589, 15.405], [1.275, 0.056, 18.18], [1.682, 1.371, 13.901], [2.567, 8.838, 16.673], [10.576, 6.242, 16.544], [9.2, 0.431, 17.013], [7.428, 7.057, 14.024], [3.077, 4.81, 15.066], [7.042, 5.859, 18.789], [6.829, 9.259, 18.838], [2.043, 4.18, 20.703], [1.814, 2.56, 18.568], [5.762, 1.215, 13.219], [9.138, 9.408, 15.788], [6.558, 0.783, 17.212], [9.772, 1.643, 19.344], [1.796, 0.721, 10.031], [0.571, 9.199, 19.698], [4.679, 4.198, 20.312], [9.427, 4.484, 12.642], [3.04, 1.647, 12.31], [9.507, 5.992, 18.693]]}, "run_times": ["melt and quench of 2 cells with the learned potential PET-MAD, 64 runs (166 atoms): 2,461 to 4,590 s each on 4 vCPUs (AMD EPYC, Intel Xeon).", "r²SCAN relaxation, 128 runs (166 atoms): 135 to 1,340 s each on 16 vCPUs (AMD EPYC, Intel Xeon).", "HSE06 single point, 3 runs (166 atoms): 553 to 999 s each on 16 vCPUs (AMD EPYC, Intel Xeon)."]}